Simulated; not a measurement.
{"formula": "La8YMg2", "space_group": "C2/m", "property": "relaxed structure and formation energy", "method": {"name": "r²SCAN", "program": "dft", "known_error": "On alloys and other crystals with few anions or none in our tests, it missed measured formation enthalpies by 0.05 eV per atom and volumes by 1.5% on average. Its competing phases and elements may have used any of our builds. Put on one zero, their energies agreed within 0.13 meV per atom in nine of ten, but about one magnetic run in fifty ended in another state."}, "notes": ["The hull is built from a list of measured and predicted phases of these elements, in the same method. Most of those were relaxed by a learned potential and then loosely by DFT, which in a few left the potential's cell as it was.", "In our tests the cohesive energies of 22 transition metals missed by 0.4 eV per atom on average, and a compound carries its elements' errors in proportion.", "The states at the Fermi level are averaged over about 0.1 eV.", "A label such as La1 counts that element's sites, in the structure's order.", "The formation energy is relative to double hcp La, hcp Y (ferromagnetic in r²SCAN, unlike the real metal; the moments lower that metal by about 40 meV per Y atom) and hcp Mg.", "Our list of phases has no other structure of this formula, so none was compared.", "r²SCAN can give a metal moments that are too large, or that the real one lacks, and can choose the wrong order."], "structure": {"cell": {"a": 17.481, "b": 5.628, "c": 8.864, "beta": 115.52}, "sites": [["La", "4i", 0.1023, 0, 0.4678], ["La", "4i", 0.1904, 0, 0.9596], ["La", "4i", 0.3534, 0, 0.8], ["La", "4i", 0.445, 0, 0.2602], ["Y", "2a", 0, 0, 0], ["Mg", "4i", 0.2745, 0, 0.3746]], "relaxed_in": "r²SCAN", "before_relaxation": {"source": "a calculated one from the Alexandria database", "space_group": "C2/m", "cell": {"a": 18.145, "b": 5.259, "c": 8.394, "beta": 108.93}, "sites": [["La", "4i", 0.0955, 0, 0.462], ["La", "4i", 0.1855, 0, 0.9389], ["La", "4i", 0.3599, 0, 0.8059], ["La", "4i", 0.4498, 0, 0.2659], ["Y", "2a", 0, 0, 0], ["Mg", "4i", 0.2731, 0, 0.3676]]}}, "values": {"formation_energy_eV_per_atom": -0.008, "energy_above_hull_meV_per_atom": 51, "cohesive_energy_eV_per_atom": 3.55, "band_gap_eV": 0.0, "states_at_fermi_level_per_eV_per_atom": 1.13, "unenhanced_sommerfeld_coefficient_mJ_per_K2_per_mol_of_atoms": 2.66, "density_g_per_cm3": 5.27, "volume_Å3_per_atom": 35.77, "magnetic_order": "antiferromagnetic", "kind_of_order_is_decided_in_this_method": true, "net_moment_μB_per_formula_unit": 0.0, "dimensions_of_bonding": 3, "is_polar": false, "nearest_neighbours_Å": {"La–Mg": 3.32, "La–Y": 3.5}, "neighbours": {"La1": "3 Mg at 3.45 Å, 1 Y at 3.74 Å and 9 La at 3.81 to 4.10 Å", "La2": "1 Mg at 3.32 Å, 9 La at 3.39 to 4.09 Å and 1 Y at 3.50 Å", "La3": "3 Mg (1 at 3.41 and 2 at 3.51 Å), 8 La at 3.68 to 4.10 Å and 2 Y at 3.70 Å", "La4": "1 Mg at 3.54 Å, 10 La at 3.65 to 4.09 Å and 2 Y at 4.01 Å", "Y": "12 La at 3.50 to 4.01 Å", "Mg": "8 La at 3.32 to 3.54 Å"}, "shortest_distances_of_other_pairs_Å": {"Mg–Mg": 3.9}, "lowest_mixture_of_other_formulas": [{"formula": "La4Mg", "space_group": "I4/mmm", "share_of_atoms": 0.909, "formation_energy_eV_per_atom": -0.065, "structure_is_from": "the Materials Project"}, {"formula": "Y", "share_of_atoms": 0.091}], "energy_above_that_mixture_meV_per_atom": 51}, "notes_on_the_results": {"notes": ["DFT reaches this structure both by itself and after a learned potential has taken the relaxation's first steps. No distortion of lower symmetry was looked for, except any that an order of spins or orbitals brings, so the crystal may be unstable against one."]}, "run_times": {"relaxation_and_ground_state": ["The learned potential PET-MAD, first guess at the structure, which DFT may not use (11 atoms): 12 s on 4 vCPUs (AMD EPYC).", "r²SCAN single point, 3 runs (11 atoms): from 27 s (96 k-points, light settings) to 1.7 min (24 k-points, spin-polarised) on 4 vCPUs (AMD EPYC), summing to 2.9 min.", "r²SCAN single point, 36 runs (spin-polarised, light settings): from 16 s (11 atoms, 96 k-points) to 1.7 min (22 atoms, 48 k-points) on 16 vCPUs (AMD EPYC), summing to 26 min.", "r²SCAN relaxation, 7 runs (spin-polarised): from 42 s (11 atoms, 48 k-points, 4 steps) to 3.4 min (11 atoms, 120 k-points, 13 steps) on 16 vCPUs (AMD EPYC), summing to 12 min.", "r²SCAN single point with band energies (22 atoms, 120 k-points, bands at 110 k-points, spin-polarised): 2.9 min on 16 vCPUs (AMD EPYC).", "Together these used 11 vCPU-hours."]}}